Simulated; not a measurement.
{"formula": "FeWO4", "space_group": "P2/c", "property": "the band gap in LAK, TASK, mTASK or HLE17, semilocal stand-ins for a hybrid", "method": {"name": "a meta-GGA made for gaps, starting from the crystal as relaxed in r²SCAN+U (U = 2.5 eV on Fe and 3 eV on W)", "program": "VASP 6.6.1", "settings": {"functional": "LAK"}, "run_in": "LAK", "in_general": "Each meta-GGA is self-consistent on the ground state's structure and magnetic order, without spin–orbit coupling. Against measured gaps, our mean signed errors for s–p semiconductors and for insulators over 4.5 eV were: TASK +0.1 and −0.5 eV, mTASK +0.4 and +0.5, LAK −0.2 and −2.4, HLE17 −0.3 and −1.7, and r²SCAN −0.6 and −2.5. All were low for oxides with empty d shells, and TASK averaged −0.7 in oxides and fluorides. VASP gives the levels, and our own scripts find the band edges. Any check in GPAW calls Libxc through a wrapper of our own for LAK and HLE17, and makes some of its PAW files afresh."}, "values": {"band_gap_in_LAK_in_eV": 0.49, "excess_of_the_least_direct_gap_over_the_band_gap_in_LAK_in_eV": 0.05}, "structure": {"cell": {"a": 4.763, "b": 5.686, "c": 4.995, "beta": 90.16}, "sites": [["Fe", "2e", 0, 0.1719, 0.25], ["W", "2f", 0.5, 0.68, 0.25], ["O", "4g", 0.2456, 0.1247, 0.6069], ["O", "4g", 0.2888, 0.3911, 0.0652]], "relaxed_in": "r²SCAN+U (U = 2.5 eV on Fe and 3 eV on W)", "starting_structure": "a measured one from the Crystallography Open Database"}, "notes_on_the_results": {"notes": ["Band gap in LAK, by VASP, on the structure and in the magnetic order that r²SCAN+U gave: 0.49 eV, indirect. The least direct gap is 0.55 eV. That is in the zone of the magnetic cell, which is twice as large as the crystal's primitive cell and folds its bands. It has no U, but was started by a run in r²SCAN with one, in the ground state's filling of the d orbitals, and kept that filling.", "Band gap in r²SCAN+U itself, by our DFT code in the ground state: 1.82 eV, indirect.", "Moments within atomic spheres in LAK: Fe 3.46 μB (r²SCAN+U has 3.45)."]}, "run_times": {"this_calculation": ["VASP, LAK ground state and band-edge search, including its r²SCAN+U start (24 atoms, 36 k-points, spin-polarised): 1.8 h on 16 vCPUs (AMD EPYC)."]}}